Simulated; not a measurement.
{"formula": "YPtZn3", "space_group": "P2_1/m", "property": "electric field gradients and quadrupole couplings", "method": {"name": "r²SCAN", "program": "dft", "known_error": "These runs use's own PAW data, which differ from the ground state's."}, "notes": ["The gradients are for atoms at rest. Vzz is the tensor's principal value of largest size. A coupling is the size of eQVzz/h, for the isotope's tabulated quadrupole moment Q (Stone, IAEA, INDC(NDS)-0833, 2021). A site's number counts its element's sites in the structure's order.", "Spin–orbit coupling is left out, which can move the gradients at and beside Pt. In our tests it moved some heavy elements' by next to nothing, and Bi's in Bi₂Se₃ by over half.", "We haven't compared a gradient at Pt with measurement, so the known error doesn't cover it."], "caution": "Some of these results are doubtful; see the notes after them.", "values": {"sites": {"Y": {"Vzz_1e21_V_per_m2": 7.81, "asymmetry": 0.04}, "Pt": {"Vzz_1e21_V_per_m2": -8.77, "asymmetry": 0.08, "Vzz_axis": "towards a neighbouring Zn"}, "Zn1": {"Vzz_1e21_V_per_m2": -3.99, "asymmetry": 0.26, "isotope": "67Zn", "quadrupole_coupling_size_MHz": 11.8, "highest_NQR_line_MHz": 3.49}, "Zn2": {"Vzz_1e21_V_per_m2": 4.79, "asymmetry": 0.62, "isotope": "67Zn", "quadrupole_coupling_size_MHz": 14.1, "highest_NQR_line_MHz": 3.98}}}, "structure": {"cell": {"a": 6.019, "b": 5.329, "c": 5.443, "beta": 91.48}, "sites": [["Y", "2e", 0.1557, 0.25, 0.1512], ["Pt", "2e", 0.9519, 0.25, 0.6485], ["Zn", "2e", 0.6111, 0.25, 0.9243], ["Zn", "4f", 0.3219, -0.0064, 0.6558]], "relaxed_in": "r²SCAN", "starting_structure": "a calculated one from the Alexandria database"}, "ground_state": {"method": "r²SCAN", "program": "dft", "energy_above_hull_meV_per_atom": 36, "magnetic_order": "none"}, "notes_on_the_results": {"notes": ["By Löwdin's projections in the DFT code, Pt's d orbitals hold 9.19 electrons, and dxy + dx²−y² − (dxz + dyz)/2 − dz² is −0.04, with z along the axis of Vzz. These counts move charge from anions to cations, so they compare only between sites with like neighbours, and to about 0.03 electron. A positive imbalance makes Vzz more positive, but uneven p orbitals, which aren't counted, often outweigh it.", "The gradient at Pt is what is left of large parts that cancel.", "At Y, Zn1 and Zn2, a coarser mesh of k-points may change the gradient by up to a quarter, or by 0.04 × 10²¹ V/m² where it is small."]}, "run_times": {"this_property": ["r²SCAN single point with electric field gradients (10 atoms, 2,200 k-points): 38 s on 16 vCPUs (Intel Xeon).", "r²SCAN single point with electric field gradients on a coarser k-mesh as a check (10 atoms, 1,080 k-points): 57 s on 4 vCPUs (Intel Xeon).", "r²SCAN single point (10 atoms, 480 k-points): 16 s on 16 vCPUs (AMD EPYC).", "Together these used 18 vCPU-minutes."]}}